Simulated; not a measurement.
{"formula": "Sm2MnGa6", "space_group": "Fm-3m", "property": "shifts of the vibrations at Γ with pressure", "method": {"name": "harmonic modes at Γ, from force constants by displacements in r²SCAN, in cells with 2% less and more volume, with the shape and atoms relaxed, in the same magnetic order", "program": "Our DFT code, with our own scripts for the modes and their slopes", "known_error": "In our only test on a metal, Sb, the slope was nearly twice the measured one, while in 14 insulators without moments, half of 62 measured slopes, all under 10 cm⁻¹ per GPa, were met within 0.4."}, "notes": ["A Grüneisen parameter is −d ln ν/d ln V, and a slope is that times the frequency over the bulk modulus, both at zero pressure and 0 K.", "In our tests, two codes' Grüneisen parameters differed by up to 0.15 for lines above 170 cm⁻¹, and mostly by up to 0.4 for those from 90 to 150, and none under 90 was compared. For a line near 90 cm⁻¹ that pressure softens fast, they were −5.9 and −4.4.", "In our tests on 20 non-magnetic metals in r²SCAN, 1.5 times the k-points along each axis changed the highest line's Grüneisen parameter by 3% or less in 18, and by 10 and 14% in the other two.", "The k-points can move a metal's low modes far: in our tests a denser mesh raised one by half in one metal, and made a large imaginary one real in another.", "Our tests of these vibrations against measurement had no crystal with a partly filled 4f shell in the core.", "The remaining notes are on the crystal's structure and ground state.", "Sm is calculated as trivalent, with its 4f electrons held in the core, so their moment and levels are left out. Its PAW file is pslibrary's, regenerated with an added f projector that was set by agreement with VASP.", "r²SCAN can give a metal moments that are too large, or that the real one lacks, and can choose the wrong order."], "caution": "Some of these results are doubtful; see the notes after them.", "values": {"highest_mode_slope_cm-1_per_GPa": 5.8, "highest_mode_gruneisen_parameter": 1.85, "least_gruneisen_parameter_of_modes_from_50_cm-1": 1.4, "modes": [{"frequency_cm-1": 90, "symmetry": "T2g", "allowed_in": "Raman", "gruneisen_parameter": 1.4, "slope_cm-1_per_GPa": 1.6, "kinetic_energy_and_motion": "Sm 77%, Ga 23%"}, {"frequency_cm-1": 118, "symmetry": "T1u", "allowed_in": "infrared", "gruneisen_parameter": 1.6, "slope_cm-1_per_GPa": 2.3, "kinetic_energy_and_motion": "Sm 43%, Ga 37%, Mn 20%"}, {"frequency_cm-1": 118, "symmetry": "T1g", "allowed_in": "neither Raman nor infrared", "gruneisen_parameter": 1.5, "slope_cm-1_per_GPa": 2.1, "kinetic_energy_and_motion": "Ga 100%"}, {"frequency_cm-1": 132, "symmetry": "T2u", "allowed_in": "neither Raman nor infrared", "gruneisen_parameter": 1.4, "slope_cm-1_per_GPa": 2.3, "kinetic_energy_and_motion": "Ga 100%"}, {"frequency_cm-1": 155, "symmetry": "Eg", "allowed_in": "Raman", "gruneisen_parameter": 1.7, "slope_cm-1_per_GPa": 3.3, "kinetic_energy_and_motion": "Ga 100%"}, {"frequency_cm-1": 181, "symmetry": "T1u", "allowed_in": "infrared", "gruneisen_parameter": 1.48, "slope_cm-1_per_GPa": 3.3, "kinetic_energy_and_motion": "Ga 69%, Sm 19%"}, {"frequency_cm-1": 184, "symmetry": "T2g", "allowed_in": "Raman", "gruneisen_parameter": 1.67, "slope_cm-1_per_GPa": 3.8, "kinetic_energy_and_motion": "Ga 77%, Sm 23%"}, {"frequency_cm-1": 218, "symmetry": "A1g", "allowed_in": "Raman", "gruneisen_parameter": 1.61, "slope_cm-1_per_GPa": 4.4, "kinetic_energy_and_motion": "Ga 100%"}, {"frequency_cm-1": 254, "symmetry": "T1u", "allowed_in": "infrared", "gruneisen_parameter": 1.85, "slope_cm-1_per_GPa": 5.8, "kinetic_energy_and_motion": "Mn 61%, Ga 39%"}], "bulk_modulus_GPa": 80}, "structure": {"cell": {"a": 8.806}, "sites": [["Sm", "8c", 0.25, 0.25, 0.25], ["Mn", "4a", 0, 0, 0], ["Ga", "24e", 0.2842, 0, 0]], "relaxed_in": "r²SCAN", "starting_structure": "a calculated one from the Materials Project"}, "ground_state": {"method": "r²SCAN", "program": "our DFT code", "energy_above_hull_meV_per_atom": 0, "magnetic_order_without_4f_moments": "ferromagnetic"}, "notes_on_the_results": {"notes": ["If it's really a metal, free electrons largely hide the infrared lines.", "A separate calculation of its harmonic spectrum, by frozen waves, found no imaginary mode at its own wavevectors."]}, "run_times": {"this_property": ["Our DFT code, r²SCAN relaxation in a fixed cell, 3 runs (9 atoms, 8×8×8 k-mesh, spin-polarised, 3 steps): 13 to 15 s each on 16 vCPUs (AMD EPYC), summing to 42 s.", "Our DFT code, r²SCAN finite-difference Γ-point phonons with their ground state, 3 runs (9 atoms, 8×8×8 k-mesh, spin-polarised): 94 s to 2.8 min each on 16 vCPUs (Intel Xeon), summing to 6.5 min.", "Together these used 1.9 vCPU-hours."]}}